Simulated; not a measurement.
{"formula": "Cs8Au3Br4F", "space_group": "R-3m", "property": "Mössbauer parameters", "of": {"nucleus": "197Au"}, "method": {"name": "r²SCAN+rVV10", "program": "dft", "known_error": "Those of linear gold(I) were 11 to 38% too small, and those of square-planar gold(III) up to 1.9 mm/s off, most of all where the measured one is near zero."}, "notes": ["Spin–orbit coupling is left out, which can move the gradients at and beside Au. In our tests it moved some heavy elements' by next to nothing, and Bi's in Bi₂Se₃ by over half.", "Where the asymmetry is near 1, the signs and Vzz's axis say little.", "The line was fitted to shifts from −1.47 to +2.45 mm/s, so one outside that range may be further off.", "The remaining notes are on the crystal's structure and ground state.", "In our tests on compounds of Rh, Ir, Pd, Pt or Au with oxygen or a halogen, the gap in r²SCAN+rVV10 was typically 30 to 50% narrower than HSE06's, which may itself be too wide."], "values": {"sites": {"Au": {"isomer_shift_mm_per_s": null, "quadrupole_splitting_mm_per_s": 0.23, "Vzz_1e21_V_per_m2": 1.89, "asymmetry": 0.97}}}, "structure": {"cell": {"a": 9.94, "c": 24.48}, "sites": [["Cs", "6c", 0, 0, 0.2494], ["Cs", "18h", 0.1542, 0.8458, 0.5765], ["Au", "9d", 0.5, 0, 0.5], ["Br", "3a", 0, 0, 0], ["Br", "9e", 0.5, 0, 0], ["F", "3b", 0, 0, 0.5]], "relaxed_in": "r²SCAN+rVV10", "starting_structure": "a calculated one from the Alexandria database"}, "ground_state": {"method": "r²SCAN+rVV10", "program": "dft", "energy_above_hull_meV_per_atom": 97, "magnetic_order": "none"}, "notes_on_the_results": {"notes": ["The parameters are for atoms at rest. Velocities are for the γ ray of 77.3 keV. The splitting has the sign of eQVzz, for the ground level's tabulated quadrupole moment Q of +547 mb (Stone, IAEA, INDC(NDS)-0833, 2021).", "At Au the isomer shift comes out as +9.15 mm/s.", "At Au the asymmetry is so near 1 that the quadrupole splitting and Vzz have no sign.", "By Löwdin's projections in the DFT code, Au's d orbitals hold 9.82 electrons, and dxy + dx²−y² − (dxz + dyz)/2 − dz² is −0.01, with z along the axis of Vzz. These counts move charge from anions to cations, so they compare only between sites with like neighbours, and to about 0.03 electron. A positive imbalance makes Vzz more positive, but uneven p orbitals, which aren't counted, often outweigh it.", "The isomer shift is against a source in Pt, from the density at the nucleus by a straight line that is fitted to the measured shifts of 12 sites. It misses those by nearly a fifth of their range, so the shift isn't given as a value.", "The remaining notes are on the crystal's structure and ground state.", "The crystal's relaxation began in space group C2/m with 16 atoms in the primitive cell, and ended within 0.03 Å of the higher symmetry of space group R-3m."]}, "run_times": {"this_property": ["r²SCAN+rVV10 single point with electric field gradients (16 atoms, 4×4×4 k-mesh): 74 s on 4 vCPUs (Intel Xeon).", "r²SCAN+rVV10 single point (16 atoms, 4×4×4 k-mesh): 39 s on 16 vCPUs (Intel Xeon).", "Together these used 15 vCPU-minutes."]}}